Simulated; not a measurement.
{"material": "GaN/Al₀.₅Ga₀.₅N on Al₀.₂₅Ga₀.₇₅N(0001)", "family": "junctions of wurtzite nitrides and oxides", "design": {"substrate": "Al0.25Ga0.75N", "face": "0001", "first": "GaN", "second": "Al0.5Ga0.5N"}, "junction": "GaN/Al₀.₅Ga₀.₅N on Al₀.₂₅Ga₀.₇₅N(0001)", "substrate": "Al0.25Ga0.75N", "face": "0001", "method": "VASP. Each layer is strained to the substrate's lattice and relaxed in r²SCAN+rVV10. Its band edges are HSE06's, plus the shift that spin–orbit coupling gives the valence edge in r²SCAN. A superlattice of the two, relaxed in r²SCAN, lines them up. An alloy's conduction edge is the centre of its lowest unfolded valley.", "check_against_measurements": {"summary": "Against ten measured wurtzite junctions, all with GaN or ZnO as one side, changes in the barrier for holes were worse than predicting none. That comes from ScAlN on GaN, which missed a second-hand value (Jin et al., 2020, as quoted by Lonergan et al., 2026) by 0.79 eV. Our DFT code gives the same barrier within 0.01, and the cause is unchecked. Scandium was left out of these rules after that was seen. The other nine missed by 0.07 on average, where their measured barriers average only 0.11 and none is over 0.25, so they miss the bar too. Of four barriers for electrons, two came out at about half the measured value, and one at over twice it. Larger barriers are unchecked, and the gaps weren't scored.", "properties": {"barrier for electrons": {"bar": "missed, with only four measured junctions against the six needed, which were 0.18 eV off on barriers that average 0.33", "least_change_taken_as_resolved": "0.35 eV"}, "barrier for holes": {"bar": "missed, with an error in a change of 0.25 eV, or 0.09 without one junction with scandium, where predicting no change has 0.17 and the bar is half of that", "least_change_taken_as_resolved": "0.35 eV"}}, "failed": {"barrier for holes, counting one junction with scandium, which was then left out of the family": "an error in a change of 0.25 eV, against a bar of 0.09 and 0.17 for predicting no change"}}, "limits": "The atoms are at rest and the interfaces abrupt. Each layer is taken as coherent and uniform, whether or not it could be grown so. This method's gaps are mostly too small, by up to about 0.3 eV in cubic III–V compounds, 0.5 in cubic II–VI ones and 0.9 in ZnO, so it can close a narrow gap that is really open. On this polar face the layers' polarisation gives them fields. The barriers are the steps at the interfaces, without those. An alloy's small cell can split its top valence bands without any strain, which lifts its valence edge. The small cell also mixes the valleys, so the conduction edge can lie 0.3 eV above the cell's lowest level, and is then uncertain by about 0.1. The line-up is the mean over two cuts of the alloy's cell, of which the first is shown.", "definition": "A barrier is the step in energy that a carrier meets in passing from the first layer into the second, as the mean of the superlattice's two interfaces. For electrons it is the second layer's conduction edge less the first's, and for holes the first layer's valence edge less the second's.", "barriers_eV": {"HSE06": {"electrons": 0.572, "holes": 0.399}, "HSE06 with spin–orbit coupling": {"electrons": 0.572, "holes": 0.4}}, "alignment_as_calculated": "of type I, with both carriers in the first layer", "fields_along_0001_in_the_superlattices_layers_MV_per_cm": [-2.4, 2.1], "first_layer": {"material": "GaN", "cell": "four atoms", "unstrained_a_by_Vegards_law_A": 3.182, "mean_strain_in_plane_percent": -0.63, "strain_along_growth_axis_percent": 0.3, "mean_tensile_stress_in_plane_GPa": -2.9, "mean_bond_lengths_A": {"Ga–N": 1.94}, "band_gap_eV": {"HSE06": 3.261, "HSE06 with spin–orbit coupling": 3.259}, "HSE06_valleys_above_conduction_edge_eV": {"Γ": [0.0], "U": [2.13, 2.13, 2.13], "K": [2.98], "M": [3.19, 3.19, 3.19]}, "r2SCAN_splitting_of_top_two_valence_bands_eV": 0.004, "structure_before_relaxing": {"cell_A": [[3.162, 0.0, 0.0], [-1.581, 2.738, 0.0], [0.0, 0.0, 5.201]], "symbols": ["Ga", "N", "Ga", "N"], "positions_A": [[-0.0, 1.826, 1.3], [-0.0, 1.826, 3.25], [1.581, 0.913, 3.9], [1.581, 0.913, 0.65]]}, "structure_after_relaxing": {"cell_A": [[3.162, 0.0, 0.0], [-1.581, 2.738, 0.0], [0.0, 0.0, 5.197]], "symbols": ["Ga", "N", "Ga", "N"], "positions_A": [[0.0, 1.826, 1.299], [-0.0, 1.826, 3.248], [1.581, 0.913, 3.897], [1.581, 0.913, 0.65]]}}, "second_layer": {"material": "Al0.5Ga0.5N", "cell": "one special quasirandom structure of 32 atoms", "unstrained_a_by_Vegards_law_A": 3.142, "mean_strain_in_plane_percent": 0.64, "strain_along_growth_axis_percent": -0.18, "mean_tensile_stress_in_plane_GPa": 3.2, "mean_bond_lengths_A": {"Al–N": 1.9, "Ga–N": 1.95}, "band_gap_eV": {"HSE06": 4.232, "HSE06 with spin–orbit coupling": 4.231}, "HSE06_valleys_above_conduction_edge_eV": {"Γ": [0.0], "U": [1.54, 1.55, 1.56], "K": [2.1], "M": [2.28, 2.3, 2.32]}, "r2SCAN_splitting_of_top_two_valence_bands_by_strain_and_the_cells_low_symmetry_eV": 0.024, "structure_before_relaxing": {"cell_A": [[6.324, 0.0, 0.0], [-3.162, 5.477, 0.0], [0.0, 0.0, 10.113]], "symbols": ["Al", "N", "Al", "N", "Ga", "N", "Ga", "N", "Al", "N", "Al", "N", "Ga", "N", "Ga", "N", "Al", "N", "Ga", "N", "Al", "N", "Ga", "N", "Ga", "N", "Al", "N", "Ga", "N", "Al", "N"], "positions_A": [[-0.0, 1.826, 1.264], [-0.0, 1.826, 3.16], [1.581, 0.913, 3.793], [1.581, 0.913, 0.632], [-0.0, 1.826, 6.321], [-0.0, 1.826, 8.217], [1.581, 0.913, 8.849], [1.581, 0.913, 5.689], [-1.581, 4.564, 1.264], [-1.581, 4.564, 3.16], [-0.0, 3.651, 3.793], [-0.0, 3.651, 0.632], [-1.581, 4.564, 6.321], [-1.581, 4.564, 8.217], [-0.0, 3.651, 8.849], [-0.0, 3.651, 5.689], [3.162, 1.826, 1.264], [3.162, 1.826, 3.16], [4.743, 0.913, 3.793], [4.743, 0.913, 0.632], [3.162, 1.826, 6.321], [3.162, 1.826, 8.217], [4.743, 0.913, 8.849], [4.743, 0.913, 5.689], [1.581, 4.564, 1.264], [1.581, 4.564, 3.16], [3.162, 3.651, 3.793], [3.162, 3.651, 0.632], [1.581, 4.564, 6.321], [1.581, 4.564, 8.217], [3.162, 3.651, 8.849], [3.162, 3.651, 5.689]]}, "structure_after_relaxing": {"cell_A": [[6.324, 0.0, 0.0], [-3.162, 5.477, 0.0], [0.0, 0.0, 10.134]], "symbols": ["Al", "N", "Al", "N", "Ga", "N", "Ga", "N", "Al", "N", "Al", "N", "Ga", "N", "Ga", "N", "Al", "N", "Ga", "N", "Al", "N", "Ga", "N", "Ga", "N", "Al", "N", "Ga", "N", "Al", "N"], "positions_A": [[0.003, 1.824, 1.274], [0.034, 1.843, 3.168], [1.585, 0.913, 3.759], [1.583, 0.911, 0.711], [0.009, 1.827, 6.3], [0.005, 1.826, 8.247], [1.587, 0.914, 8.879], [1.62, 0.931, 5.661], [-1.588, 4.562, 1.272], [-1.587, 4.563, 3.178], [-0.006, 3.65, 3.759], [-0.037, 3.632, 0.699], [-1.583, 4.565, 6.301], [-1.616, 4.548, 8.259], [-0.005, 3.653, 8.879], [-0.002, 3.653, 5.65], [3.159, 1.832, 1.265], [3.126, 1.85, 3.154], [4.738, 0.92, 3.779], [4.742, 0.954, 0.693], [3.154, 1.831, 6.309], [3.155, 1.867, 8.212], [4.735, 0.92, 8.864], [4.707, 0.932, 5.73], [1.59, 4.559, 1.265], [1.586, 4.525, 3.215], [3.168, 3.646, 3.775], [3.202, 3.628, 0.632], [1.585, 4.555, 6.311], [1.614, 4.542, 8.275], [3.166, 3.644, 8.865], [3.165, 3.608, 5.667]]}}, "superlattice_before_relaxing": {"cell_A": [[6.324, 0.0, 0.0], [-3.162, 5.477, 0.0], [0.0, 0.0, 30.79]], "symbols": ["Ga", "N", "Ga", "N", "Ga", "N", "Ga", "N", "Ga", "N", "Ga", "N", "Ga", "N", "Ga", "N", "Ga", "N", "Ga", "N", "Ga", "N", "Ga", "N", "Ga", "N", "Ga", "N", "Ga", "N", "Ga", "N", "Ga", "N", "Ga", "N", "Ga", "N", "Ga", "N", "Ga", "N", "Ga", "N", "Ga", "N", "Ga", "N", "Al", "N", "Al", "N", "Ga", "N", "Ga", "N", "Al", "N", "Al", "N", "Ga", "N", "Ga", "N", "Al", "N", "Ga", "N", "Al", "N", "Ga", "N", "Ga", "N", "Al", "N", "Ga", "N", "Al", "N", "Al", "N", "Al", "N", "Al", "N", "Al", "N", "Al", "N", "Ga", "N", "Ga", "N", "Al", "N"], "positions_A": [[0.0, 1.826, 1.299], [-0.0, 1.826, 3.248], [1.581, 0.913, 3.897], [1.581, 0.913, 0.65], [0.0, 1.826, 6.495], [-0.0, 1.826, 8.445], [1.581, 0.913, 9.094], [1.581, 0.913, 5.846], [0.0, 1.826, 11.692], [-0.0, 1.826, 13.641], [1.581, 0.913, 14.29], [1.581, 0.913, 11.043], [-1.581, 4.564, 1.299], [-1.581, 4.564, 3.248], [-0.0, 3.651, 3.897], [0.0, 3.651, 0.65], [-1.581, 4.564, 6.495], [-1.581, 4.564, 8.445], [-0.0, 3.651, 9.094], [0.0, 3.651, 5.846], [-1.581, 4.564, 11.692], [-1.581, 4.564, 13.641], [-0.0, 3.651, 14.29], [0.0, 3.651, 11.043], [3.162, 1.826, 1.299], [3.162, 1.826, 3.248], [4.743, 0.913, 3.897], [4.743, 0.913, 0.65], [3.162, 1.826, 6.495], [3.162, 1.826, 8.445], [4.743, 0.913, 9.094], [4.743, 0.913, 5.846], [3.162, 1.826, 11.692], [3.162, 1.826, 13.641], [4.743, 0.913, 14.29], [4.743, 0.913, 11.043], [1.581, 4.564, 1.299], [1.581, 4.564, 3.248], [3.162, 3.651, 3.897], [3.162, 3.651, 0.65], [1.581, 4.564, 6.495], [1.581, 4.564, 8.445], [3.162, 3.651, 9.094], [3.162, 3.651, 5.846], [1.581, 4.564, 11.692], [1.581, 4.564, 13.641], [3.162, 3.651, 14.29], [3.162, 3.651, 11.043], [0.003, 1.824, 16.863], [0.034, 1.843, 18.757], [1.585, 0.913, 19.349], [1.583, 0.911, 16.301], [0.009, 1.827, 21.89], [0.005, 1.826, 23.836], [1.587, 0.914, 24.468], [1.62, 0.931, 21.251], [-1.588, 4.562, 16.861], [-1.587, 4.563, 18.767], [-0.006, 3.65, 19.349], [-0.037, 3.632, 16.289], [-1.583, 4.565, 21.891], [-1.616, 4.548, 23.849], [-0.005, 3.653, 24.468], [-0.002, 3.653, 21.24], [3.159, 1.832, 16.854], [3.126, 1.85, 18.744], [4.738, 0.92, 19.368], [4.742, 0.954, 16.283], [3.154, 1.831, 21.899], [3.155, 1.867, 23.802], [4.735, 0.92, 24.454], [4.707, 0.932, 21.32], [1.59, 4.559, 16.854], [1.586, 4.525, 18.804], [3.168, 3.646, 19.364], [3.202, 3.628, 16.221], [1.585, 4.555, 21.9], [1.614, 4.542, 23.864], [3.166, 3.644, 24.455], [3.165, 3.608, 21.257], [0.003, 1.824, 26.997], [0.034, 1.843, 28.891], [1.585, 0.913, 29.483], [1.583, 0.911, 26.435], [-1.588, 4.562, 26.995], [-1.587, 4.563, 28.901], [-0.006, 3.65, 29.483], [-0.037, 3.632, 26.423], [3.159, 1.832, 26.988], [3.126, 1.85, 28.878], [4.738, 0.92, 29.502], [4.742, 0.954, 26.417], [1.59, 4.559, 26.988], [1.586, 4.525, 28.938], [3.168, 3.646, 29.498], [3.202, 3.628, 26.355]]}, "superlattice_after_relaxing": {"cell_A": [[6.324, 0.0, 0.0], [-3.162, 5.477, 0.0], [0.0, 0.0, 30.79]], "symbols": ["Ga", "N", "Ga", "N", "Ga", "N", "Ga", "N", "Ga", "N", "Ga", "N", "Ga", "N", "Ga", "N", "Ga", "N", "Ga", "N", "Ga", "N", "Ga", "N", "Ga", "N", "Ga", "N", "Ga", "N", "Ga", "N", "Ga", "N", "Ga", "N", "Ga", "N", "Ga", "N", "Ga", "N", "Ga", "N", "Ga", "N", "Ga", "N", "Al", "N", "Al", "N", "Ga", "N", "Ga", "N", "Al", "N", "Al", "N", "Ga", "N", "Ga", "N", "Al", "N", "Ga", "N", "Al", "N", "Ga", "N", "Ga", "N", "Al", "N", "Ga", "N", "Al", "N", "Al", "N", "Al", "N", "Al", "N", "Al", "N", "Al", "N", "Ga", "N", "Ga", "N", "Al", "N"], "positions_A": [[0.008, 1.829, 1.281], [0.004, 1.827, 3.238], [1.581, 0.912, 3.887], [1.582, 0.912, 0.604], [-0.001, 1.825, 6.486], [-0.001, 1.826, 8.444], [1.581, 0.913, 9.089], [1.581, 0.912, 5.844], [0.001, 1.825, 11.695], [0.002, 1.824, 13.652], [1.581, 0.911, 14.306], [1.581, 0.913, 11.047], [-1.58, 4.565, 1.274], [-1.581, 4.565, 3.234], [-0.0, 3.651, 3.885], [-0.003, 3.65, 0.61], [-1.581, 4.564, 6.489], [-1.581, 4.564, 8.447], [0.001, 3.651, 9.091], [-0.001, 3.652, 5.842], [-1.581, 4.565, 11.693], [-1.581, 4.567, 13.648], [-0.005, 3.65, 14.298], [0.001, 3.651, 11.05], [3.154, 1.828, 1.283], [3.158, 1.827, 3.239], [4.743, 0.912, 3.877], [4.743, 0.915, 0.669], [3.163, 1.825, 6.485], [3.163, 1.826, 8.444], [4.743, 0.912, 9.092], [4.743, 0.913, 5.837], [3.161, 1.825, 11.695], [3.16, 1.824, 13.652], [4.743, 0.917, 14.302], [4.743, 0.912, 11.051], [1.58, 4.555, 1.278], [1.581, 4.56, 3.236], [3.163, 3.652, 3.884], [3.165, 3.649, 0.615], [1.581, 4.565, 6.485], [1.581, 4.564, 8.444], [3.161, 3.651, 9.091], [3.163, 3.652, 5.842], [1.581, 4.564, 11.7], [1.58, 4.565, 13.662], [3.166, 3.65, 14.298], [3.161, 3.651, 11.051], [0.004, 1.826, 16.852], [0.035, 1.845, 18.748], [1.585, 0.914, 19.351], [1.58, 0.91, 16.277], [0.009, 1.826, 21.898], [0.004, 1.826, 23.843], [1.588, 0.915, 24.478], [1.62, 0.932, 21.251], [-1.582, 4.566, 16.858], [-1.583, 4.565, 18.762], [-0.006, 3.65, 19.355], [-0.038, 3.631, 16.259], [-1.584, 4.565, 21.896], [-1.617, 4.548, 23.853], [-0.006, 3.653, 24.478], [-0.002, 3.652, 21.242], [3.158, 1.827, 16.847], [3.126, 1.847, 18.736], [4.738, 0.92, 19.368], [4.743, 0.954, 16.264], [3.155, 1.831, 21.902], [3.156, 1.868, 23.804], [4.734, 0.92, 24.468], [4.707, 0.933, 21.319], [1.581, 4.561, 16.852], [1.583, 4.525, 18.8], [3.168, 3.645, 19.36], [3.2, 3.632, 16.254], [1.586, 4.554, 21.907], [1.615, 4.543, 23.87], [3.166, 3.644, 24.465], [3.165, 3.608, 21.253], [0.004, 1.826, 27.01], [0.035, 1.846, 28.899], [1.581, 0.912, 29.498], [1.584, 0.911, 26.443], [-1.587, 4.561, 27.008], [-1.585, 4.562, 28.912], [-0.007, 3.648, 29.507], [-0.037, 3.631, 26.428], [3.159, 1.833, 27.006], [3.126, 1.85, 28.896], [4.742, 0.919, 29.516], [4.741, 0.955, 26.428], [1.589, 4.557, 27.003], [1.584, 4.522, 28.95], [3.168, 3.649, 29.516], [3.202, 3.627, 26.364]]}, "run_times": ["r²SCAN+rVV10 relaxation of a strained layer in VASP, 2 runs (4 to 32 atoms): 58 to 1,199 s each on 16 vCPUs (AMD EPYC).", "r²SCAN and HSE06 levels of a strained layer in VASP, 2 runs (4 to 32 atoms): 307 to 2,667 s each on 16 vCPUs (AMD EPYC).", "r²SCAN levels of a strained layer, without and with spin–orbit coupling, in VASP, 2 runs (4 to 32 atoms): 87 to 797 s each on 16 vCPUs (AMD EPYC, Intel Xeon).", "r²SCAN relaxation of the superlattice in VASP, 2 runs (96 atoms): 946 to 1,925 s each on 60 vCPUs (AMD EPYC)."]}